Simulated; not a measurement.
{"material": "amorphous Ta₀.₉Zr₀.₁O₂.₄₅ on 4H-SiC", "family": "amorphous insulators on GaN and silicon carbide", "design": {"channel": "4H-SiC", "host": "Ta", "guest": "Zr", "share": 0.1, "nitrogen": 0}, "what": "band alignment of amorphous Ta₀.₉Zr₀.₁O₂.₄₅ on 4H-SiC(0001)", "method": "The line-up is the mean of 10 stacks in r²SCAN, and the insulator's edges are the median of 6 vibrating cells in dielectric-dependent PBE0. All were quenched with the learned potential PET-MAD. The channel's edges are HSE06's, with spin–orbit coupling. The code is our DFT code, but for the channel's lattice and spin–orbit shift and the permittivity, which are VASP's. The interfaces are abrupt, with no interlayer. A stack has a gap if r²SCAN gives it over 0.3 eV at its one k-point. The others are averaged in, and the barriers are unsound if they are the majority. The optical permittivity is from r²SCAN in VASP.", "check_against_measurements": {"summary": "Barriers for holes were compared with 18 photoemission values from three groups, mostly of simple oxides on GaN. A change of insulator within one group's values was 0.63 eV off, against 1.03 eV for predicting no change, but among the metal oxides alone it was hardly better than predicting no change. Barriers for electrons failed the same check (1.6 eV off, no better than no change), and oxynitrides, the interface's own dipole and the other properties are unchecked.", "properties": {"barrier for holes": {"bar": "missed, with an error in a change of 0.63 eV, where 0.5 was allowed and predicting no change gives 1.03", "least_change_taken_as_resolved": "0.65 eV"}}, "failed": {"barrier for electrons": "an error in a change of 1.63 eV, against a bar of 0.50 and 1.60 for predicting no change"}}, "caveats": ["The hybrid's gaps of these glasses can miss those of real films by about 2 eV either way. Silica's is 9.9 eV against a measured 8.9 (Afanas'ev and Stesmans, 2000), and MgO's barriers on GaN are 2.3 eV for holes and 0.1 for electrons, against a measured 1.2 and 2.8 (Supardan and colleagues, 2019)."], "caution": "Some of these results are doubtful; see the notes after them.", "percent_of_stacks_with_a_gap": 100.0, "channel_gap_ev": 3.137, "values": {"electron_barrier_ev": 0.19, "hole_barrier_ev": 2.297, "insulator_gap_ev": 5.625, "density_g_cm3": 6.536, "optical_permittivity": 3.876}, "standard_errors_of_sampling": {"electron_barrier_ev": 0.09, "hole_barrier_ev": 0.086, "insulator_gap_ev": 0.084, "density_g_cm3": 0.036, "optical_permittivity": 0.032}, "definitions": "The barrier for holes is the channel's valence edge less the insulator's, and that for electrons is the insulator's conduction edge less the channel's. By our own rule, the glass's valence edge passes over one filled level for every 20 anions, which in oxides usually puts it 0.2 to 0.7 eV under the highest, and with nitrogen can put it further. Its conduction edge passes over up to as many empty levels that are spread over fewer than ten atoms.", "notes_on_the_results": {"known_limit": "Against 12 measured cases on GaN and SiC, ten of this method's conduction edges were within about 0.8 eV, as often high as low. MgO's was about 3 eV too low, and that of an oxide of Al and Ti 1.5 eV too high. So a change in the barrier for electrons between insulators was no better than predicting none. "}, "run_times": ["r²SCAN and HSE06 on the channel's crystal in our DFT code (8 atoms): 8 s on 16 vCPUs (Intel Xeon).", "melt, quench and vibrations of the glass with PET-MAD, 6 runs (100 atoms): 765 to 1,054 s each on 4 vCPUs (Intel Xeon).", "r²SCAN relaxation of the glass in our DFT code, 6 runs (100 atoms): 142 to 385 s each on 16 vCPUs (AMD EPYC, Intel Xeon).", "levels of the glass in our DFT code, once with HSE06 and twice with dielectric-dependent PBE0, 6 runs (100 atoms): 244 to 753 s each on 16 vCPUs (AMD EPYC, Intel Xeon).", "melt and quench of the insulator on the channel with PET-MAD, 10 runs (273 atoms): 821 to 1,779 s each on 16 vCPUs (AMD EPYC, Intel Xeon).", "r²SCAN relaxation of the stack in our DFT code, 10 runs (369 atoms): 221 to 533 s each on 16 vCPUs (AMD EPYC, Intel Xeon)."]}